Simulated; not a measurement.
{"formula": "Sr8NiCu2", "space_group": "C2/m", "property": "orbital make-up of the electronic states", "method": {"name": "r²SCAN+rVV10, with Löwdin's projections of the states", "program": "our DFT code", "known_error": "In our tests on 61 crystals, our DFT code and VASP agreed within 0.05 eV on a centre and 1 point on a share nine times in ten, but another choice of orbitals often changes a share by 10 to 60% of itself, and typically moves a centre by 0.1 eV, or by 0.3 for an early metal's d and 0.7 for a metal's p."}, "notes": ["Our DFT code projects the states on free atoms' orbitals, made orthogonal by Löwdin's method, and our own script averages over energy, so counts and shares are approximate.", "A shell's centre is the mean energy of the middle 80% of its filled states, over all its element's atoms, and its marks are the means around their 10% and 90% points. Its count includes its share of the bonds, so a formally empty shell has one too.", "Energies are from the Fermi level, and states are counted down to −12 eV. A shell may have gaps between its marks, so its centre is a mean and needn't be a level. Weight in a distant band can pull a mark far out, and the centre too.", "Densities of states are of both spins, and are converged to about 5%, except beside narrow peaks and in dips. Those at the Fermi level are averaged over about 0.1 eV, so beside a steep edge they take in its tail.", "The rest of the states lies in shells that aren't named, such as most elements' outer s, or in no orbital, as between the atoms. Most metals' empty p shells aren't projected on, so their neighbours' counts and shares take in part of that weight.", "The empty d shell of Sr is projected on for the shares, and not for the counts.", "The d shell of Sr is wide enough to take in part of the neighbours' states, so its weight at the Fermi level can be too high.", "The remaining notes are on the crystal's structure and ground state.", "r²SCAN+rVV10 can give a metal moments that are too large, or that the real one lacks, and can choose the wrong order."], "caution": "The crystal's structure or ground state is in some doubt; see the notes after the results.", "structure": {"cell": {"a": 14.27, "b": 8.05, "c": 7.999, "beta": 90.59}, "sites": [["Sr", "4i", 0.1978, 0, 0.1187], ["Sr", "4i", 0.2871, 0, 0.608], ["Sr", "8j", 0.0398, 0.247, 0.7507], ["Ni", "2a", 0, 0, 0], ["Cu", "4i", 0.0814, 0, 0.4579]], "relaxed_in": "r²SCAN+rVV10", "starting_structure": "a calculated one from the Alexandria database"}, "values": {"filled_shells": {"Ni 3d": {"electrons_per_atom": 9.2, "centre_eV": -1.47, "lower_mark_eV": -1.6, "upper_mark_eV": -1.3}, "Cu 3d": {"electrons_per_atom": 9.9, "centre_eV": -2.91, "lower_mark_eV": -3.4, "upper_mark_eV": -2.5}}, "states_at_the_fermi_level_per_eV_per_atom": 0.6, "mean_states_per_eV_per_atom_in_ranges_from_the_fermi_level": {"−1.5 to 0 eV": 0.94, "−0.3 to 0 eV": 0.62, "0 to 0.3 eV": 0.76, "0 to 1.5 eV": 1.08}, "shares_at_the_fermi_level_percent": {"Sr 4d": 69, "Ni 3d": 2, "Cu 3d": 1, "the rest": 28}, "states_at_the_fermi_level_per_eV_per_atom_of_its_element": {"Sr 4d": 0.57, "Ni 3d": 0.12, "Cu 3d": 0.036}}, "ground_state": {"method": "r²SCAN+rVV10", "program": "our DFT code", "energy_above_hull_meV_per_atom": 92, "magnetic_order": "ferromagnetic", "kind_of_order_is_decided_in_this_method": false}, "notes_on_the_results": {"notes": ["Within 1.5 eV of the Fermi level the density of states, per eV and atom and averaged over about 0.1 eV, is highest (3.63) at the lower end of that range. Within 1.5 eV of the Fermi level it is lowest (0.58) at −0.55 eV.", "The remaining notes are on the crystal's structure and ground state.", "The magnetic order is undecided, since no order with opposed spins was tried."]}, "run_times": {"this_property": ["Our DFT code, r²SCAN+rVV10 single point with density of states, 2 runs (11 atoms, 200 k-points, 5,184-point k-mesh for the density of states, spin-polarised): 15 to 24 min each on 16 vCPUs (Intel Xeon).", "Of these, the runs added for the analysis of the shells (methods run: r²SCAN+rVV10) used 6.3 vCPU-hours.", "Of these, the runs added for the analysis of the Fermi level (methods run: r²SCAN+rVV10) used 4.0 vCPU-hours.", "A calculation may also rest on runs that weren't added for it."]}}